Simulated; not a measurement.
{"formula": "Sc2RhPt", "space_group": "Fm-3m", "property": "optical response and colour of a metal", "method": {"name": "r²SCAN", "program": "dft", "known_error": "In our tests on 21 metals, its reflectance near 633 nm missed the measured one by 4 percentage points in the median, but by 19 to 28 in copper, TiN and AuAl₂, and in an earlier test by 38 in VN."}, "notes": ["The spectrum is that of independent particles, without local fields or spin–orbit coupling. The free electrons' damping isn't calculated, but taken as 0.1 eV. The transitions between bands are smeared by 0.1 eV, and their lifetimes, which would smooth peaks and dips, are left out.", "A reflectance is a flat surface's at normal incidence, and the colour is that of its mirror reflection in daylight. They and ε are means over polarisations. The film is free-standing and has that mean ε, and the sunlight is AM1.5G. The sphere is far smaller than the wavelength, and a value for a range is a mean over photon energy. The dip is the lowest clear local minimum from 390 to 750 nm, and its place is only rough.", "The lowest plasmon is taken as the first energy at which ε₁ rises through zero with an ε₂ under 2, or under 5 if that zero is sharp. The strongest peak of energy loss can lie far higher. Over 8 eV ε₁ often grazes zero, so the plasmon can be many eV wide, and another zero could have counted. Its energy hasn't been tested against measurement."], "caution": "The crystal's structure or ground state is in some doubt; see the notes after the results.", "structure": {"cell": {"a": 6.496}, "sites": [["Sc", "8c", 0.25, 0.25, 0.25], ["Rh", "4a", 0, 0, 0], ["Pt", "4b", 0.5, 0.5, 0.5]], "relaxed_in": "r²SCAN", "starting_structure": "a calculated one from the Alexandria database"}, "values": {"unscreened_plasma_energy_of_free_electrons_eV": 6.54, "lowest_plasmon_eV": 12.08, "interband_onset_eV": null, "reflectance_percent": {"450 nm": 27, "550 nm": 42, "633 nm": 63, "650 nm": 65}, "permittivity_at_633_nm": {"ε1": -6.8, "ε2": 7.1}, "dip_in_reflectance": {"wavelength_nm": 480, "reflectance_percent": 23}, "interband_ε2": {"0.5 eV": 66, "0.75 eV": 24, "1 eV": 7.7, "1.25 eV": 6.4, "1.5 eV": 8.2, "2 eV": 6.1, "3 eV": 5.9, "5 eV": 14}, "plasmonic_quality_−ε1/ε2_at_633_nm": 0.97, "colour_CIELAB": {"L*": 72, "a*": 15, "b*": 24, "C*": 28}, "sunlight_absorbed_by_an_opaque_piece_percent": 37, "daylight_through_a_10_nm_film_percent": 57, "absorption_of_a_small_sphere_in_water_um2_per_um3": {"400 to 700 nm": 26, "700 to 1350 nm": 6.2}, "mean_interband_ε2_from_800_to_2500_nm": 17}, "ground_state": {"method": "r²SCAN", "program": "dft", "energy_above_hull_meV_per_atom": 21, "magnetic_order": "none"}, "notes_on_the_results": {"notes": ["The mean ε₁ first rises through zero at 2.40 eV, but with an ε₂ of 4.6 that is too damped to count as a plasmon. With such a loss a zero counts only if its width is under a fifth of its energy, and this one's width is 0.64 eV. The lowest zero that is sharp, or has little loss, is the plasmon at 12.08 eV.", "Up to 8 eV, the mean ε₂ of the transitions between bands has local peaks of 11 at 1.7 eV and 19 at 4.5 eV. It is already over 1 at 0.3 eV, the lowest energy that is looked at, so no onset is given. A clear window, in which it stays under 1 just above the plasmon, is looked for only where the plasmon lies under 5 eV.", "Between 0.5 and 5 eV, a small sphere of it in water absorbs with its most prominent peak at 2.23 eV, where its cross-section for each volume is 45 μm² per μm³ and ε is −2.4 + 5.1i. The sphere's plasmon needs ε₁ near −3.5 and a small ε₂.", "The remaining notes are on the crystal's structure and ground state.", "Another structure of this formula, one from Alexandria in space group P4/mmm, lies 6 meV per atom below the crystal."]}, "run_times": {"this_property": ["r²SCAN single point with independent-particle optics (4 atoms, 1,024 k-points, 71 bands, k·p interpolation between the k-points): 23 s on 4 vCPUs (AMD EPYC)."]}}